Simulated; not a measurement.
{"formula": "CeB6", "space_group": "Pm-3m", "property": "sound speeds, the Debye temperature, and rough estimates of the thermal conductivity", "method": {"name": "Christoffel's equation for sound, starting from the crystal as relaxed in BEEF-vdW", "program": "VASP 6.6.1", "run_in": "BEEF-vdW", "by_quantity": ["Debye temperature, longitudinal speed of sound, transverse speed of sound: BEEF-vdW, from the elastic constants"], "in_general": "The elastic constants, from strained cells in the ground state's own method, give the speeds and the Debye temperature. Cahill's model gives the conductivity of a glass, and Slack's formula a rough one for the crystal, with no scattering calculated and the anharmonicity guessed from Poisson's ratio. In our test on 51 measured crystals, with r²SCAN's elastic constants, Slack's was typically off by a factor of 2.6, either way. The ground state's own program gives the stresses. Our own scripts fit the elastic constants to them, and apply the published formulas."}, "structure": {"cell": {"a": 4.132}, "sites": [["Ce", "1a", 0, 0, 0], ["B", "6f", 0.1988, 0.5, 0.5]], "relaxed_in": "BEEF-vdW", "starting_structure": "a measured one from the Crystallography Open Database"}, "values": {"longitudinal_sound_speed_of_a_polycrystal_in_km/s": 8.32, "shear_sound_speed_of_a_polycrystal_in_km/s": 5.11, "Debye_mean_of_the_sound_speeds_in_km/s": 5.48, "highest_sound_speed_in_any_direction_in_km/s": 9.86, "lowest_sound_speed_in_any_direction_in_km/s": 4.14, "acoustic_impedance_of_a_polycrystal_in_MRayl": 40.1, "Debye_temperature_from_the_elastic_constants_in_K": 755, "least_lattice_thermal_conductivity_at_300_K_by_Cahill's_model_in_W/(m_K)": 1.57, "lattice_thermal_conductivity_at_300_K_by_Slack's_formula_in_W/(m_K)": null}, "notes_on_the_results": {"notes": ["Sound, from the elastic constants by VASP's BEEF-vdW: in a polycrystal 8.32 km/s lengthwise and 5.11 in shear, from a bulk modulus of 166 GPa, a shear modulus of 126 GPa and a density of 4.82 g/cm³. Its acoustic impedance is 40.1 MRayl.", "The three waves' speeds in km/s are 9.86, 4.14 and 4.14 along a. Over all directions they range from 4.14 to 9.86.", "Debye temperature: 755 K, from a mean speed of 5.48 km/s, which is over the single crystal's directions and weights the slowest waves most.", "Cahill's model gives 1.57 W/(m K) at 300 K for the conductivity that its lattice would have as a glass, which is roughly the least that it could have.", "In BEEF-vdW it is a metal, whose electrons carry and scatter heat, so Slack's estimate is left out."]}, "run_times": {"this_calculation": ["The learned potential PET-OMat, finite-difference Hessian to precondition DFT's relaxation, 5 runs (14 atoms): 11 to 12 s each on 4 vCPUs (AMD EPYC), summing to 58 s.", "VASP, BEEF-vdW relaxation in a fixed cell for the elastic constants, 5 runs (14 atoms, 1,372 k-points, spin-polarised): from 6.4 min (2 steps) to 59 min (3 steps) on 16 vCPUs, summing to 2.6 h.", "Together these used 42 vCPU-hours."]}}